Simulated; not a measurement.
{"formula": "Ni2Au", "space_group": "Fd-3m", "property": "optical response and colour of a metal", "method": {"name": "r²SCAN", "program": "dft", "known_error": "In our tests on 21 metals, its reflectance near 633 nm missed the measured one by 4 percentage points in the median, but by 19 to 28 in copper, TiN and AuAl₂, and in an earlier test by 38 in VN."}, "notes": ["The spectrum is that of independent particles, without local fields or spin–orbit coupling. The free electrons' damping isn't calculated, but taken as 0.1 eV. The transitions between bands are smeared by 0.1 eV, and their lifetimes, which would smooth peaks and dips, are left out.", "A reflectance is a flat surface's at normal incidence, and the colour is that of its mirror reflection in daylight. They and ε are means over polarisations. The film is free-standing and has that mean ε, and the sunlight is AM1.5G. The sphere is far smaller than the wavelength, and a value for a range is a mean over photon energy.", "r²SCAN puts the filled d bands of Au too high, so any transitions from them begin too low, in a true metal by some tenths of an eV. These are the figures of the magnetic order that is given, and can change much with that order. The plasma energy and colour can be far off if the moments are false.", "The lowest plasmon is taken as the first energy at which ε₁ rises through zero with an ε₂ under 2, or under 5 if that zero is sharp.", "The remaining notes are on the crystal's structure and ground state.", "r²SCAN can give a metal moments that are too large, or that the real one lacks, and can choose the wrong order."], "caution": "The crystal's structure or ground state is in some doubt; see the notes after the results.", "structure": {"origin_choice": 2, "cell": {"a": 6.731}, "sites": [["Ni", "16c", 0, 0, 0], ["Au", "8b", 0.375, 0.375, 0.375]], "relaxed_in": "r²SCAN", "starting_structure": "a calculated one from the Alexandria database"}, "values": {"unscreened_plasma_energy_of_free_electrons_eV": 5.62, "lowest_plasmon_eV": null, "interband_onset_eV": null, "reflectance_percent": {"450 nm": 52, "550 nm": 60, "633 nm": 63, "650 nm": 63}, "permittivity_at_633_nm": {"ε1": -8.6, "ε2": 18}, "interband_ε2": {"0.5 eV": 73, "0.75 eV": 44, "1 eV": 38, "1.25 eV": 28, "1.5 eV": 22, "2 eV": 18, "3 eV": 12, "5 eV": 4.8}, "plasmonic_quality_−ε1/ε2_at_633_nm": 0.47, "colour_CIELAB": {"L*": 82, "a*": 1, "b*": 7, "C*": 7}, "sunlight_absorbed_by_an_opaque_piece_percent": 33, "daylight_through_a_10_nm_film_percent": 27, "absorption_of_a_small_sphere_in_water_um2_per_um3": {"400 to 700 nm": 19, "700 to 1350 nm": 4.5}, "mean_interband_ε2_from_800_to_2500_nm": 38}, "ground_state": {"method": "r²SCAN", "program": "dft", "energy_above_hull_meV_per_atom": 140, "magnetic_order": "ferromagnetic", "kind_of_order_is_decided_in_this_method": false}, "notes_on_the_results": {"notes": ["The mean ε₁ first rises through zero at 6.24 eV, but with an ε₂ of 4.0 that is too damped to count as a plasmon. With such a loss a zero counts only if its width is under a fifth of its energy, and this one's width is 5.68 eV. The mean ε has no plasmon up to 24 eV.", "The mean ε₂ of the transitions between bands is already over 1 at 0.3 eV, the lowest energy that is looked at, so no onset is given.", "The absorption of a small sphere of it in water has no strong, clear peak between 0.5 and 5 eV, but rises to 108 μm² per μm³ by 5 eV. The sphere's plasmon needs ε₁ near −3.5 and a small ε₂.", "The remaining notes are on the crystal's structure and ground state.", "The magnetic order is undecided, since the lowest states are too close to rank with confidence."]}, "run_times": {"this_property": ["r²SCAN single point with independent-particle optics (6 atoms, 12×12×12 k-mesh, 103 bands, k·p interpolation between the k-points, spin-polarised): 2.0 min on 4 vCPUs (Intel Xeon)."]}}